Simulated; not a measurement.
{"formula": "Y2AgGa", "space_group": "Amm2", "property": "optical response and colour of a metal", "method": {"name": "r²SCAN", "program": "dft", "known_error": "In our tests on 21 metals, its reflectance near 633 nm missed the measured one by 4 percentage points in the median, but by 19 to 28 in copper, TiN and AuAl₂, and in an earlier test by 38 in VN."}, "notes": ["The spectrum is that of independent particles, without local fields or spin–orbit coupling. The free electrons' damping isn't calculated, but taken as 0.1 eV. The transitions between bands are smeared by 0.1 eV, and their lifetimes, which would smooth peaks and dips, are left out.", "A reflectance is a flat surface's at normal incidence, and the colour is that of its mirror reflection in daylight. They and ε are means over polarisations. The film is free-standing and has that mean ε, and the sunlight is AM1.5G. The sphere is far smaller than the wavelength, and a value for a range is a mean over photon energy. The dip is the lowest clear local minimum from 390 to 750 nm, and its place is only rough.", "r²SCAN puts the filled d bands of Ag too high, so any transitions from them begin too low, in a true metal by some tenths of an eV. These are the figures of the magnetic order that is given, and can change much with that order. The plasma energy and colour can be far off if the moments are false.", "The lowest plasmon is taken as the first energy at which ε₁ rises through zero with an ε₂ under 2, or under 5 if that zero is sharp. The strongest peak of energy loss can lie far higher. Over 8 eV ε₁ often grazes zero, so the plasmon can be many eV wide, and another zero could have counted. Its energy hasn't been tested against measurement."], "caution": "The crystal's structure or ground state is in some doubt; see the notes after the results.", "values": {"unscreened_plasma_energy_of_free_electrons_eV": 3.24, "least_unscreened_plasma_energy_over_polarisations_eV": 2.3, "polarisation_of_plasmon_and_onset": "along b", "lowest_plasmon_eV": 12.67, "interband_onset_eV": null, "reflectance_percent": {"450 nm": 39, "550 nm": 54, "633 nm": 58, "650 nm": 57}, "permittivity_at_633_nm": {"ε1": -5.8, "ε2": 15}, "dip_in_reflectance": {"wavelength_nm": 410, "reflectance_percent": 32}, "interband_ε2": {"0.5 eV": 44, "0.75 eV": 41, "1 eV": 34, "1.25 eV": 33, "1.5 eV": 21, "2 eV": 14, "3 eV": 6.4, "5 eV": 7.8}, "plasmonic_quality_−ε1/ε2_at_633_nm": 0.39, "colour_CIELAB": {"L*": 78, "a*": -2, "b*": 15, "C*": 15}, "sunlight_absorbed_by_an_opaque_piece_percent": 43, "daylight_through_a_10_nm_film_percent": 38, "width_of_hyperbolic_range_eV": 0.0, "absorption_of_a_small_sphere_in_water_um2_per_um3": {"400 to 700 nm": 27, "700 to 1350 nm": 5.9}, "mean_interband_ε2_from_800_to_2500_nm": 34}, "structure": {"cell": {"a": 4.54, "b": 3.794, "c": 11.24}, "sites": [["Y", "2a", 0, 0, 0], ["Y", "2b", 0.5, 0, 0.291], ["Ag", "2a", 0, 0, 0.718], ["Ga", "2b", 0.5, 0, 0.5649]], "relaxed_in": "r²SCAN", "starting_structure": "a guess, made by putting other elements into a known structure and scaling its cell"}, "ground_state": {"method": "r²SCAN", "program": "dft", "energy_above_hull_meV_per_atom": 48, "magnetic_order": "ferromagnetic", "kind_of_order_is_decided_in_this_method": false}, "notes_on_the_results": {"notes": ["The free electrons' plasma energy is 3.24 eV (2.5 along a, 4.5 along b and 2.3 along c). The plasmon is given for light polarised along b, where the crystal conducts best. That polarisation's ε₁ first rises through zero at 4.25 eV, but with an ε₂ of 5.4 that is too damped to count as a plasmon. The lowest zero that is sharp, or has little loss, is the plasmon at 12.67 eV.", "Up to 8 eV, the mean ε₂ of the transitions between bands has a local peak of 8.0 at 3.8 eV. For light polarised along b, the ε₂ of the transitions between bands is already over 1 at 0.3 eV, the lowest energy that is looked at, so no onset is given. A clear window, in which it stays under 1 just above the plasmon, is looked for only where the plasmon lies under 5 eV.", "At 633 nm, depending on the polarisation, it reflects 53% along a, 59% along b and 61% along c, a contrast of 8 points.", "Between 0.5 and 5 eV, a small sphere of it in water absorbs with its most prominent peak at 2.74 eV, where its cross-section for each volume is 41 μm² per μm³ and ε is −2.6 + 6.1i for the polarisation that absorbs most. By 5 eV that cross-section has risen further, to 55. The sphere's plasmon needs ε₁ near −3.5 and a small ε₂.", "From 2.52 eV to 4.24 eV, ε₁ is negative for one polarisation and positive for another, and that is the widest of several such stretches. But to count as hyperbolic it has to be larger in size than ε₂ in both, and no such range is 0.05 eV wide. Within that stretch it comes nearest at 2.81 eV, where ε is 1.7 + 6.7i along a, −1.6 + 6.0i along b and −0.93 + 5.3i along c.", "The remaining notes are on the crystal's structure and ground state.", "Another structure of this formula, one from the Materials Project in space group Fm-3m, lies 26 meV per atom below the crystal.", "The magnetic order is undecided, since the lowest states are too close to rank with confidence. DFT often gives a metal weak moments that the real one lacks, so this one's may not be real."]}, "run_times": {"this_property": ["r²SCAN single point with independent-particle optics (4 atoms, 2,160 k-points, 1,080-point k-mesh for the optics, 67 bands, k·p interpolation between the k-points, spin-polarised): 1.7 min on 16 vCPUs (Intel Xeon)."]}}